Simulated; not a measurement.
{"formula": "La2GaN3", "space_group": "C2/c", "property": "point defect", "of": {"defect": "Ga on N's site", "site": ["N", "4e", 0, 0.9926, 0.25]}, "method": {"name": "HSE06 supercell at one k-point, with the atoms held where r²SCAN left them after a search in PBEsol, and corrected for its size", "program": "VASP 6.6.1, with our DFT code for the band gap and the permittivities, and pydefect 0.10.1 for the correction"}, "notes": ["The remaining notes are on the crystal's structure and ground state.", "The gap in r²SCAN is typically 20 to 30% too narrow, by our tests."], "caution": "Some of these results are doubtful; see the notes after them.", "values": {"host_band_gap_eV": 2.63, "stable_charges": [4, 0, -1, -2], "further_charges_may_be_stable": true, "transition_levels": [{"charges": "+4/0", "above_valence_band_eV": 1.48, "below_conduction_band_eV": 1.15}, {"charges": "0/-1", "above_valence_band_eV": 1.81, "below_conduction_band_eV": 0.82}, {"charges": "-1/-2", "above_valence_band_eV": 2.32, "below_conduction_band_eV": 0.31}]}, "structure": {"cell": {"a": 5.714, "b": 10.932, "c": 11.993, "beta": 93.48}, "sites": [["La", "8f", 0.2391, 0.1053, 0.4252], ["La", "8f", 0.2395, 0.2068, 0.8491], ["Ga", "8f", 0.2308, 0.4985, 0.3372], ["N", "4e", 0, 0.5982, 0.25], ["N", "4e", 0, 0.9926, 0.25], ["N", "8f", 0.1741, 0.3229, 0.3703], ["N", "8f", 0.2176, 0.1005, 0.0286]], "relaxed_in": "r²SCAN", "starting_structure": "a calculated one from the Materials Project"}, "ground_state": {"method": "r²SCAN", "program": "our DFT code", "energy_above_hull_meV_per_atom": 0, "magnetic_order": "none"}, "notes_on_the_results": {"notes": ["Charges from +4 to −2 were calculated, in a supercell of 72 atoms whose images lie 10.2 Å apart. There, at one mean-value k-point, away from Γ, VASP relaxed 24 defect structures with PBEsol, and then, with r²SCAN, the best at each charge that the defect held. A relaxation stops, often at its first step in the second functional, once it is predicted to gain under 4 meV more in the first or 8 meV in the second, and that gain is counted. One that runs out of steps may have up to 50 meV left. The size correction (after Kumagai and Oba) uses a static permittivity of 35 to 42 by axis. Of three sites it is on the one that is lowest at a charge of −2, by 0.36 and 0.64 eV in PBEsol. Its other charges were started only there, and on another site its levels may differ. Of the four sites that N has, only three were calculated.", "VASP then ran HSE06 on seven of the defect's structures and on the perfect cell, with the atoms held. Those are the states that were stable in r²SCAN or might become so, and the hybrid hasn't tested any other charge. The valence-band top is the perfect cell's highest level, moved by r²SCAN's step from its k-point to the true top, and the gap of 2.6 eV is HSE06's by our DFT code.", "As the Fermi level rises through the gap, the defect's charge seems to go from +4 to 0, then −1, then −2. (+4/0) lies 1.48 eV above the valence-band top and 1.15 eV below the conduction-band bottom. It takes more than one electron at once (negative U), and there the charge +3 lies 0.33 eV higher, +2 lies 0.05 eV higher and +1 lies 0.06 eV higher. (0/−1) lies 1.81 eV above the valence-band top and 0.82 eV below the conduction-band bottom. (−1/−2) lies 2.32 eV above the valence-band top and 0.31 eV below the conduction-band bottom.", "Counting from the valence-band top, the study from r²SCAN's energies, in the same gap, has (+4/+2) at 1.43 eV; (+2/+1) at 1.43 eV; (+1/0) at 1.46 eV; (0/−1) at 1.77 eV; (−1/−2) at 2.34 eV.", "At a charge of −2, it has 2 Ga at 2.22 Å and 4 La at 2.84 to 3.11 Å, where N had 2 Ga at 1.91 Å and 4 La at 2.73 to 2.80 Å, and lies 0.4 Å off the site. At a charge of −1, with one unpaired electron and 39% of the atoms' spin on one Ga, it has 2 Ga at 2.25 Å and 4 La at 2.82 to 3.23 Å, where N had 2 Ga at 1.91 Å and 4 La at 2.73 to 2.80 Å, and lies 0.5 Å off the site. At a charge of 0, it has 2 Ga at 2.29 Å, 2 N at 2.77 Å and 4 La at 2.80 to 3.10 Å, where N had 2 Ga at 1.91 Å and 4 La at 2.73 to 2.80 Å (of which 2 La are now 3.46 Å away), and lies 0.8 Å off the site. At a charge of +4, it has 3 N at 2.07 to 2.15 Å and 1 Ga at 2.31 Å, where N had 2 Ga at 1.91 Å and 4 La at 2.73 to 2.80 Å (of which 4 La are now 2.97 to 3.18 Å away and 1 Ga is now 2.76 Å away), and lies 1.0 Å off the site, and one Ga atom has moved 1.3 Å away from the defect's site.", "Much of the conduction-band bottom lies on La, whose 4f levels r²SCAN misplaces, so the defect's levels are less sure than usual.", "No charge more positive than +4 was calculated, though it may reach one, so a level may be missing. Only the nearest neighbours are listed, so longer bonds may be left out.", "The study in r²SCAN has these doubts, which the hybrid hasn't tested. A separate search, for the crystal's doping limits, found this defect lower, with a formation energy at the valence-band top of −1.58 eV at a charge of +6, −2.02 eV at +4, −0.54 eV at +3 and 0.89 eV at +2, though perhaps on another site. So a stable charge or a level may be missing or wrong here.", "HSE06 often makes so wide a gap too narrow, by a few tenths of an eV or, in the widest, by over 2 eV, so levels may lie further from one edge or both than is given, and one just inside the true gap may be missed."], "on_the_method": {"known_error": "This sort of defect wasn't checked systematically, but donors' levels deeper than 0.1 eV were 0.3 eV from measured ones on average, and anion vacancies' 0.5 eV."}}, "run_times": {"this_property": ["Our DFT code, r²SCAN single point (24 atoms, 30 k-points): 16 s on 4 vCPUs (AMD EPYC).", "Our DFT code, HSE06 single point with band energies (24 atoms, 30 k-points, bands at 3 k-points): 4.5 min on 16 vCPUs (AMD EPYC).", "Our DFT code, r²SCAN single point with band energies (24 atoms, 75 k-points, bands at 4 k-points): 12 s on 16 vCPUs (AMD EPYC).", "Our DFT code, r²SCAN DFPT Γ-point phonons, permittivity and Born charges with their ground state (24 atoms, 48 k-points, further k-points of its own for the field's response): 1.7 min on 16 vCPUs (AMD EPYC).", "pydefect, finite-size charge corrections, 33 runs: 2 to 3 s each on 4 vCPUs (AMD EPYC), summing to 81 s.", "Its runs, timed or not, include those on the perfect crystal, and the semilocal search for the defect's structures."]}}